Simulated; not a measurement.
{"formula": "Mn3CrSe6", "space_group": "R-3", "property": "electric field gradients and quadrupole couplings", "method": {"name": "r²SCAN", "program": "dft", "known_error": "In our tests on 74 crystals, none a known magnet or with a U, 83 quadrupole couplings lay typically 10% from the measured ones, but small ones can be far off, and in four salts with nearly degenerate d orbitals Fe's Mössbauer splittings were mostly 1.6 to 3 times too large."}, "notes": ["The gradients are for atoms at rest. Vzz is the tensor's principal value of largest size. A coupling is the size of eQVzz/h, for the isotope's tabulated quadrupole moment Q (Stone, IAEA, INDC(NDS)-0833, 2021). A site's number counts its element's sites in the structure's order.", "The gradients are those of the magnetic state, whose order, uneven filling of the orbitals or slight distortion can give a site a gradient or an asymmetry that the structure's symmetry forbids. Where it makes a site's atoms differ, the largest is given. An NQR line leaves out the hyperfine field of that order, which would split it.", "The remaining notes are on the crystal's structure and ground state.", "Without a U, r²SCAN can turn an insulating sulfide or selenide with moments into a metal, as r²SCAN did GaV₄S₈ in our tests, though most such metals had no gap in HSE06 either.", "r²SCAN can give a metal moments that are too large, or that the real one lacks, and can choose the wrong order."], "caution": "Some of these results are doubtful; see the notes after them.", "structure": {"cell": {"a": 6.409, "c": 17.777}, "sites": [["Mn", "3a", 0, 0, 0], ["Mn", "6c", 0, 0, 0.325], ["Cr", "3b", 0, 0, 0.5], ["Se", "18f", 0.004, 0.3238, 0.5855]], "relaxed_in": "r²SCAN", "starting_structure": "a calculated one from the Alexandria database"}, "values": {"sites": {"Mn1": {"Vzz_1e21_V_per_m2": -0.25, "asymmetry": 0.0, "Vzz_axis": "along c", "isotope": "55Mn", "quadrupole_coupling_size_MHz": 1.98, "highest_NQR_line_MHz": 0.595}, "Mn2": {"Vzz_1e21_V_per_m2": 0.05, "asymmetry": 0.0, "Vzz_axis": "along c", "isotope": "55Mn", "quadrupole_coupling_size_MHz": 0.417, "highest_NQR_line_MHz": 0.125}, "Cr": {"Vzz_1e21_V_per_m2": -0.88, "asymmetry": 0.0, "isotope": "53Cr", "quadrupole_coupling_size_MHz": 3.2, "highest_NQR_line_MHz": 1.6}, "Se": {"Vzz_1e21_V_per_m2": 4.62, "asymmetry": 0.99}}}, "ground_state": {"method": "r²SCAN", "program": "dft", "energy_above_hull_meV_per_atom": 42, "magnetic_order": "ferromagnetic"}, "notes_on_the_results": {"notes": ["By Löwdin's projections, Mn1's d orbitals hold 5.35 electrons, and dxy + dx²−y² − (dxz + dyz)/2 − dz² is 0.00, with z along the axis of Vzz; Mn2's d orbitals hold 5.37 electrons, and dxy + dx²−y² − (dxz + dyz)/2 − dz² is 0.00, with z along the axis of Vzz. These counts move charge from anions to cations, so they compare only between sites with like neighbours, and to about 0.03 electron. A positive imbalance makes Vzz more positive, but uneven p orbitals, which aren't counted, often outweigh it.", "At Cr and Se, a coarser mesh of k-points may change the gradient by up to a quarter, or by 0.04 × 10²¹ V/m² where it is small.", "Where the asymmetry is near 1, Vzz's sign and axis say little.", "The remaining notes are on the crystal's structure and ground state.", "The Mn ions lie on a symmetry axis and, by a rough count from the net moment, may have their d level partly filled, and no run started from a Jahn–Teller distortion that alternates from ion to ion. So r²SCAN could have missed a gap that needs such a distortion, or an order of the orbitals or charges."]}, "run_times": {"this_property": ["r²SCAN single point with electric field gradients, 2 runs (10 atoms, spin-polarised): 95 s (10×10×10 k-mesh) and 2.6 min (13×13×13 k-mesh) on 16 vCPUs (AMD EPYC).", "r²SCAN single point (10 atoms, 448 k-points, spin-polarised): 41 s on 16 vCPUs (AMD EPYC).", "Together these used 79 vCPU-minutes."]}}